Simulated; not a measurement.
{"film": "amorphous Ta₃N₅", "guest": "Rh", "charge": "+3", "method": "Plane-wave PAW DFT in our DFT code, at Γ, in fixed periodic cells with one added atom of the guest. Many starts were proposed by a learned potential, and r²SCAN found every structure here, with a cutoff of 330 eV, coarse grids and a held total spin. Energies are single points at those structures, with a free spin and the program's search for lower electronic states, in r²SCAN, r²SCAN+rVV10 and PBEsol at 570 eV, and in HSE06 and DD-PBE0 at 510 eV. (The cutoffs are smooth, and the program's warnings quote their upper ends, 10% higher.) Another method may prefer another site, spin or path than r²SCAN's. DD-PBE0 is PBE0 with 1/ε∞ of exact exchange, here 0.11. A full shell with a wide gap was tested for a magnetic state only in r²SCAN. There is no spin–orbit coupling, and no thermal or zero-point term. A cell's highest filled and lowest empty Kohn–Sham levels are given where they lie at the guest, shifted for its images, which can put them outside the gap.", "cells": "The film is modelled by 5 periodic cells, with no surface, which were chosen from 8 for a low energy and a wide gap. They were quenched from the melt, with springs to keep hot anions from pairing: 3 by the learned potential NEP89, under 1 GPa, at a median of about 40 K/ps and 2 by the learned potential PET-MAD-S 1.6 at a median of about 300 K/ps. The learned potential PET-MAD-S 1.6 then annealed each briefly and kept whichever of 230 or more local disturbances lowered it, and r²SCAN+rVV10 relaxed it to zero stress. This record uses 2 of them.", "check_against_measurements": "This film and charge haven't been checked. In the method's main check, which it missed, singly charged ions' barriers in SiO₂ and As₂Se₃ were about a quarter too low. Six looser comparisons were from 56% too low to 31% too high, and four disputed or doubtful measurements were missed by factors of 2 to 9.", "known_errors": "Cells' barriers scatter by a median 21% of their mean. A missed chain leaves a barrier too high, and a missed site too low. Searched twice as hard from another seed, 11 barriers under 2.8 eV moved by a mean of 7% (37% at worst). Higher ones are usually too high: 11 moved by a mean of 12% (39% at worst), mostly downwards. The RPA, at r²SCAN's structures, differed from 113 full shells' barriers by a mean of 4%, and VASP's r²SCAN from 14 barriers by 1%. In cells four times as large, 9 barriers at charge +1 moved by a mean of 1.4%, and 3 other saddles weren't found again. Real films have rarer and deeper traps, and other defects, than a few small cells do.", "film_alone": {"atoms_in_a_cell": {"N": 70, "Ta": 42}, "density_g_per_cm3": 10.28, "r²SCAN_permittivity_at_Γ_as_a_median_of_three_cells": {"static": 42.15, "optical": 8.98}, "gap_at_Γ_eV": {"r²SCAN": 1.71, "r²SCAN+rVV10": 1.7, "PBEsol": 1.41, "HSE06": 2.33, "DD-PBE0": 2.14}}, "definitions": "A cell's barrier is the highest top on the lowest chain of hops found that takes the guest from its lowest site to a site at least 10 Å away, and counts from the lowest site. The search, in r²SCAN, pulled the guest from the low sites in many directions, ran elastic bands between some of them, converged the saddles that mattered, and relaxed to both sides of each. The other methods were run only at the first site and r²SCAN's one or two highest tops, so they can miss their own highest. It's that atom's own barrier, with no field and no other defect. The charge is the whole cell's, and the barrier has no correction for its images. The film's strain energy is that of its atoms as they stand, with the guest taken away, over the untouched film. Its lasting change compares the last site with the first, each emptied and relaxed. Two of the film's atoms count as bonded up to 0.33 Å over their covalent radii's sum, unless both are Si, Ge, B or P and they share two or more N, O or C neighbours. A bond is listed as broken or made only if their distance also changes by over 0.5 Å, and a metal's contacts with metals, Si or Ge aren't listed.", "this_charge's_mean_energy_over_the_stablest_at_mid-gap_eV": {"r²SCAN": 0.0, "HSE06": 0.0}, "mean_barrier_eV": {"r²SCAN": 3.0, "r²SCAN+rVV10": 2.98, "PBEsol": 2.47, "HSE06": 3.03, "DD-PBE0": 2.79}, "methods_spread_percent_of_r²SCAN's": 19, "methods_agree_on_the_cells'_order": true, "rates": {"about": "log₁₀ of the rate a second of such a move, from each method's mean barrier, with an assumed prefactor of 10¹³ a second, no field, and the film and the charge unchanged. An error of 0.2 eV is 1.5 powers of ten at 400 °C.", "100 °C": {"r²SCAN": -27.5, "r²SCAN+rVV10": -27.2, "PBEsol": -20.4, "HSE06": -27.9, "DD-PBE0": -24.7, "r²SCAN's_slowest_and_fastest_cells": [-30.7, -24.3]}, "400 °C": {"r²SCAN": -9.5, "r²SCAN+rVV10": -9.3, "PBEsol": -5.5, "HSE06": -9.7, "DD-PBE0": -7.9, "r²SCAN's_slowest_and_fastest_cells": [-11.2, -7.7]}}, "by_cell": {"cell 1": {"search": "9 paths that a learned potential proposed, 168 pulls and 16 bands met 123 sites and 36 converged saddles, in 9,541 force calls, of which the last 3,947 gained little or nothing.", "barrier_eV": {"r²SCAN": 2.76, "r²SCAN+rVV10": 2.78, "PBEsol": 2.01, "HSE06": 2.52, "DD-PBE0": 2.44}, "r²SCAN": {"lowest_site": {"film's_bonds_changed": {"broken": {"Ta–N": 2}, "made": {"Ta–N": 1}}, "neighbours_Å": "N 1.93, N 2.08, N 2.19, N 2.19, N 2.26", "guest's_Bader_charge_e": 0.98, "cell's_moment_μB": 0, "film's_strain_energy_eV": 2.6, "atoms_within_3.6_Å_of_the_guest_xyz": "N -0.71 -1.76 0.36; N -2.04 0.41 0.01; N -0.25 -0.62 -2.08; N -0.22 0.22 2.17; N 1.95 -1.12 -0.18; Ta 0.38 -1.71 2.26; Ta -2.23 -0.42 -1.86; N 2.01 2.10 -0.47; Ta 3.06 0.43 -0.46; Ta 1.50 -1.54 -2.30; Ta -2.68 -1.24 1.30; Ta -0.99 -3.25 -0.89; N -1.53 3.15 -0.35; N 2.55 0.43 -2.45; Ta -2.77 2.18 0.73"}, "highest_top": {"distance_from_the_lowest_site_Å": 8.9, "film's_bonds_changed_since_then": {"broken": {"Ta–N": 1}, "made": {"Ta–N": 5, "N–N": 1}}, "neighbours_Å": "N 1.95, N 2.04, N 2.08, N 2.54, Ta 2.57, N 2.58, Ta 2.62", "guest's_Bader_charge_e": 0.5, "cell's_moment_μB": 0, "highest_filled_level": {"over_the_film's_valence_edge_eV": 0.11, "share_on_the_guest": 0.38}, "film's_strain_energy_eV": 3.46, "atoms_within_3.6_Å_of_the_guest_xyz": "N -1.02 -0.75 1.48; N 1.25 0.93 -1.32; N -1.58 1.25 -0.51; N 0.94 -2.15 -0.97; Ta -1.43 1.41 1.61; N 2.17 -0.81 1.15; Ta 2.39 -0.74 -0.75; Ta -0.45 1.05 -2.37; Ta 0.19 -2.45 1.14; N 0.21 2.38 1.72; N -1.35 -0.72 -2.73; Ta -0.39 -2.48 -2.53"}, "hops": [{"top_eV": 2.07, "top_is": "the highest point of a pull or a band, as no saddle converged", "neighbours_at_the_top_Å": "N 1.90, N 1.97, N 2.14, N 2.17", "next_site_eV": 0.87, "neighbours_there_Å": "N 1.96, N 2.09, N 2.12, N 2.13, Ta 2.49", "guest_moves_Å": 3.4, "film's_largest_move_Å": 0.9, "lesser_sites_passed": 3}, {"top_eV": 2.15, "neighbours_at_the_top_Å": "N 1.90, N 2.02, N 2.34", "next_site_eV": 1.45, "neighbours_there_Å": "N 2.06, N 2.09, N 2.16, N 2.39, Ta 2.62", "guest_moves_Å": 1.5, "film's_largest_move_Å": 0.8}, {"top_eV": 2.22, "neighbours_at_the_top_Å": "N 2.05, N 2.15, N 2.19, N 2.32, N 2.34, Ta 2.55, Ta 2.62", "next_site_eV": 0.86, "neighbours_there_Å": "N 2.02, N 2.04, N 2.08, N 2.09, Ta 2.61", "guest_moves_Å": 2.0, "film's_largest_move_Å": 0.4, "lesser_sites_passed": 1}, {"top_eV": 1.93, "neighbours_at_the_top_Å": "N 2.01, N 2.11, N 2.29, N 2.55, Ta 2.60, N 2.69", "next_site_eV": 1.09, "neighbours_there_Å": "N 2.09, N 2.11, N 2.16, N 2.17, Ta 2.58, Ta 2.58", "guest_moves_Å": 2.1, "film's_largest_move_Å": 0.3, "lesser_sites_passed": 2}, {"top_eV": 2.16, "neighbours_at_the_top_Å": "N 1.98, N 2.16, N 2.17, N 2.25, Ta 2.49, Ta 2.59, N 2.67", "next_site_eV": 0.21, "neighbours_there_Å": "N 2.00, N 2.03, N 2.07, N 2.19, Ta 2.60", "guest_moves_Å": 3.6, "film's_largest_move_Å": 0.4, "lesser_sites_passed": 4}, {"top_eV": 2.76, "neighbours_at_the_top_Å": "N 1.95, N 2.04, N 2.08, N 2.54, Ta 2.57, N 2.58, Ta 2.62", "next_site_eV": 0.95, "neighbours_there_Å": "N 2.07, N 2.15, N 2.15, N 2.23", "guest_moves_Å": 5.3, "film's_largest_move_Å": 0.3, "lesser_sites_passed": 3}], "film's_bonds_changed_at_the_end": {"broken": {"Ta–N": 2}, "made": {"Ta–N": 5, "N–N": 1}}, "lasting_change_in_the_film_eV": 1.44}}, "cell 2": {"search": "5 paths that a learned potential proposed, 201 pulls and 12 bands met 147 sites and 30 converged saddles, in 10,243 force calls, of which the last 5,039 gained little or nothing.", "barrier_eV": {"r²SCAN": 3.23, "r²SCAN+rVV10": 3.18, "PBEsol": 2.93, "HSE06": 3.53, "DD-PBE0": 3.14}, "r²SCAN": {"lowest_site": {"film's_bonds_changed": {"broken": {"Ta–N": 9}, "made": {"Ta–N": 8}}, "neighbours_Å": "N 2.00, N 2.01, N 2.07, N 2.08, N 2.18", "guest's_Bader_charge_e": 0.93, "cell's_moment_μB": 0, "film's_strain_energy_eV": 2.36, "atoms_within_3.6_Å_of_the_guest_xyz": "N 0.16 -1.85 0.75; N 1.24 1.37 0.78; N 1.14 -0.87 -1.49; N -0.39 1.82 -0.92; N -1.28 0.88 1.52; Ta -2.27 1.57 -0.17; Ta 0.42 0.95 2.59; Ta 2.05 -2.07 0.05; N -3.02 -0.46 0.06; N 2.87 -0.80 1.22; Ta 1.46 2.79 -0.75; N 0.62 -0.84 3.31; N -2.53 0.89 -2.24; Ta 0.33 -2.42 -2.52; Ta -2.96 -0.32 2.01"}, "highest_top": {"distance_from_the_lowest_site_Å": 4.2, "film's_bonds_changed_since_then": {"broken": {"Ta–N": 9}, "made": {"Ta–N": 10}}, "neighbours_Å": "N 1.94, N 2.11, N 2.11, N 2.14, N 2.29, Ta 2.60", "guest's_Bader_charge_e": 0.76, "cell's_moment_μB": 0, "lowest_empty_level": {"over_the_film's_valence_edge_eV": 0.57, "share_on_the_guest": 0.34}, "film's_strain_energy_eV": 3.86, "atoms_within_3.6_Å_of_the_guest_xyz": "N -0.12 1.39 1.35; N 0.64 0.84 -1.82; N 0.10 -1.67 -1.28; N -1.81 0.81 -0.82; N 1.19 -0.78 1.79; Ta -1.74 -1.04 -1.63; Ta 1.90 -0.82 -1.83; Ta 2.24 0.96 1.58; Ta -2.21 1.78 1.00; Ta -0.38 0.22 3.04; N 3.08 -0.18 0.04; Ta -0.71 2.36 -1.86; N -1.20 -1.62 2.49; N 2.55 2.28 0.22; N -2.72 -2.13 -0.24; Ta 0.59 -2.58 2.43"}, "hops": [{"top_eV": 3.14, "neighbours_at_the_top_Å": "N 2.02, N 2.02, N 2.10, N 2.12, N 2.19, Ta 2.52, Ta 2.61, N 2.71", "next_site_eV": 1.58, "neighbours_there_Å": "N 2.03, N 2.09, N 2.09, N 2.12, N 2.19, N 2.45", "guest_moves_Å": 3.5, "film's_largest_move_Å": 1.5, "lesser_sites_passed": 5}, {"top_eV": 3.23, "neighbours_at_the_top_Å": "N 1.94, N 2.11, N 2.11, N 2.14, N 2.29, Ta 2.60", "next_site_eV": 2.09, "neighbours_there_Å": "N 1.92, N 2.01, N 2.05, N 2.14, N 2.20, Ta 2.64", "guest_moves_Å": 2.7, "film's_largest_move_Å": 1.0, "lesser_sites_passed": 2}, {"top_eV": 2.88, "top_is": "the highest point of a pull or a band, as no saddle converged", "neighbours_at_the_top_Å": "N 2.05, N 2.09, N 2.10, N 2.17, N 2.31, N 2.54, Ta 2.61", "next_site_eV": 1.02, "neighbours_there_Å": "N 1.97, N 2.05, N 2.05, N 2.06, N 2.17", "guest_moves_Å": 2.7, "film's_largest_move_Å": 1.1, "lesser_sites_passed": 3}, {"top_eV": 1.63, "neighbours_at_the_top_Å": "N 1.98, N 2.02, N 2.06, N 2.10, N 2.71, Ta 3.62", "next_site_eV": 1.2, "neighbours_there_Å": "N 1.97, N 2.06, N 2.08, N 2.11, N 2.39", "guest_moves_Å": 0.9, "film's_largest_move_Å": 0.6}, {"top_eV": 2.96, "neighbours_at_the_top_Å": "N 2.08, N 2.09, N 2.10, N 2.19, N 2.24, Ta 2.51, N 2.53", "next_site_eV": 0.48, "neighbours_there_Å": "N 2.01, N 2.03, N 2.06, N 2.08, N 2.12, N 2.15", "guest_moves_Å": 2.4, "film's_largest_move_Å": 1.1, "lesser_sites_passed": 1}, {"top_eV": 3.17, "neighbours_at_the_top_Å": "N 1.90, N 1.94, N 1.99, N 2.19", "next_site_eV": 1.96, "neighbours_there_Å": "N 2.10, N 2.12, N 2.13, N 2.13, N 2.15, N 2.37", "guest_moves_Å": 2.6, "film's_largest_move_Å": 0.8, "lesser_sites_passed": 3}], "film's_bonds_changed_at_the_end": {"broken": {"Ta–N": 13}, "made": {"Ta–N": 14}}, "lasting_change_in_the_film_eV": -0.14}}}, "doubts": ["Some of these results are doubtful; see the notes after them."], "notes_on_the_results": {"doubts": ["At the highest top in cell 1, in r²SCAN, r²SCAN+rVV10, PBEsol, HSE06 and DD-PBE0, a hole lies in the film, or in a new bond between its anions.", "In cell 1 the guest leaves the film damaged, so a lower way probably exists, which may be a collective one."]}, "run_times": ["further relaxations at one charge, in r²SCAN at the searches' cutoff, in our DFT code, 2 runs (113 atoms): 94 to 127 s each on one H100.", "a stretch of the search for hops, in r²SCAN at the searches' cutoff, in our DFT code, 4 runs (113 atoms): 467 to 657 s each on one H100.", "searches for saddles and their ends with a learned potential, and not DFT, 4 runs (113 atoms): 780 to 869 s each on one shared H100.", "saddles from proposed paths, in r²SCAN at the searches' cutoff, in our DFT code, 2 runs (113 atoms): 160 to 248 s each on one H100.", "bands that could complete a lower chain, in r²SCAN at the searches' cutoff, in our DFT code (113 atoms): 50 s on one H100.", "single points in r²SCAN, with the search for lower states, in our DFT code, 8 runs (112 to 113 atoms): 248 to 5,073 s each on 8 vCPUs (AMD EPYC, AMD EPYC 9755, Intel Xeon).", "single points in r²SCAN, then r²SCAN+rVV10, then PBEsol, with the search for lower states, in our DFT code, 5 runs (113 atoms): 375 to 1,170 s each on 8 vCPUs (AMD EPYC 9755, Intel Xeon).", "single points in HSE06, then DD-PBE0, with the search for lower states, in our DFT code, 5 runs (113 atoms): 44 to 69 s each on one H100.", "relaxations of the film with the guest taken out, in r²SCAN at the searches' cutoff, in our DFT code, 2 runs (112 atoms): 257 to 547 s each on 4 vCPUs (AMD EPYC 9755, Intel Xeon)."]}